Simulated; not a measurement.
{"property": "core-level binding energies and their shifts (XPS)", "surface": "bare NiAl(110)", "species": "CH3 (methyl radical), adsorbed whole. Its C is bonded to 1 Al and 2 Ni of the surface, in a hollow with no atom of the next layer beneath it.", "structure_from": "r²SCAN+rVV10 in our DFT code relaxed it, after a search with a learned potential. It's the lowest structure found in which the adsorbate stays whole, and its reactions, which may lead lower, weren't searched for. In that functional it lies at -1.66 eV from the clean slab and the free adsorbate.", "series": ["Core levels after adsorption of CHx on bare NiAl(110), changing the number of H", "Core levels after adsorption of the radicals CH3, NH2, OH and F on bare NiAl(110), changing the element", "Core levels after adsorption of CH3 on bare silicides and aluminides, changing the compound"], "slab": "The slab was cut from the bulk crystal, with 4 atomic layers. The lowest 2 are held at the bulk's places. Here its cell has 32 Ni, 32 Al, C and 3 H in all, on 0.92 nm², which makes 1.08 of the added species per nm².", "definition": "A binding energy is the energy that takes one electron out of that atom's core shell, with the other electrons relaxed and the nuclei held, as in the main line of an X-ray photoelectron spectrum (XPS). It counts from the Fermi level. For a shift from a gas, the clean face's work function is added. A shift is this line less the other, so that a positive one is a higher binding energy. Its initial-state part is the change in the depth of the shell's Kohn–Sham level without a hole, and its final-state part is the rest, which is negative where the hole is better screened. Satellites, multiplets and vibrations are left out.", "method": "Plane-wave PAW DFT in VASP 6.6.1, in r²SCAN, RPBE and PBEsol, all on that one structure, with a cutoff of 450 eV, real-space projectors, Gaussian smearing of 0.15 eV, a Γ-centred 3×3 mesh, and the Coulomb kernel cut off across the vacuum. The PAW files are Ni, Al_GW, C and H. Each energy is the difference of two self-consistent total energies, with and without the hole (ΔSCF). The hole is spherical and has no spin, and the rest of the core is frozen. The runs have no spin. The electron goes to the Fermi level. Our own classical correction, for a charge and its mirror image with the calculated dipole, takes out the repulsion of the hole's periodic images. Charges are Bader's, from critic2, and count the hole's own. They're only a rough guide to a shift, since a hole makes its atom's basin swell, and the border between two atoms of one element moves easily. So a species' gain of Bader electrons overstates what the hole draws from the slab, most of all where its atom is bonded to the surface. A bond here is a distance within about 0.4 Å of the sum of two covalent radii.", "scale": "The calculation gives only differences, so each functional is made to match one measured line of each element, which no shift depends on: C 1s at 290.84 eV in CH4 gas (as given by Wang and Chong, 2025); Ni 2p3/2 at 852.8 eV from the Fermi level in NiAl (as given by Hsu et al., 1988); Al 2p3/2 at 72.7 eV from the Fermi level in aluminium (as given by Preobrajenski et al., 2021).", "known_errors": "Our lab check was on faces of metals, clean and with atoms or small molecules. r²SCAN missed 19 measured shifts of the substrate's own top atoms by 0.07 eV on average, or 20% of their mean size (RPBE by 0.06 eV and PBEsol by 0.06 eV), and by 0.1 at most, and had the right sign in 15 of the 15 of 0.2 eV or more. It missed 34 binding energies by 0.20 eV on average, or 0.05% (RPBE by 0.26 eV and PBEsol by 0.27 eV), and by 0.7 at most. In a change of those from one species or surface to another it missed by 0.29 eV, or 23% of the changes' mean size. That met our own marks. It had no case like this one, with such a species on this sort of substrate, so these values' errors may be larger. The scale of Al is set in a metallic crystal, and carries over to other materials less well. On such scales r²SCAN's binding energies of gases were off from measurements by -0.1 to +0.1 eV for Sn, -1.2 to -0.3 eV for Ti, -1.1 to -0.3 eV for Cr, +0.3 to +0.4 eV for Fe and +0.2 to +0.9 eV for Co (at most 0.3%), and no other element was tested. A distance between such a line and another element's has that error too, and shifts between like compounds should be surer. On the molecules by which we chose the PAW files, r²SCAN's shifts differed on average from those of all-electron PySCF, whose whole core relaxes, by 0.05 eV for C (1%; 10 molecules; 0.03 eV in the final-state part alone), 0.08 eV for Ni (8%; 3 molecules; 0.23 eV in the final-state part alone) and 0.15 eV for Al (6%; 6 molecules; 0.09 eV in the final-state part alone). In tests on Al, Cu or Ru, a line moved by 0.02 eV on average and 0.07 at most with the holes twice as far apart, at the same coverage (6 holes, in PBEsol); by 0.01 eV on average and 0.02 at most with a finer k-mesh (6 holes, in PBEsol); by 0.04 eV on average and 0.14 at most with a cutoff of 600 eV and exact projectors (6 holes, in r²SCAN). At the top of a tall species the holes' distance moved one by 0.11 eV. No thicker slab of a metal was tested. No shift of a surface species from a free molecule was checked against measurements, and such a one also has the error of the face's vacuum level. The lines are for this coverage, and include the field of the species in the other cells. In three PBEsol tests outside metals, a quarter of the coverage moved a line by 0.14 to 0.37 eV, or 14 to 27% of the species' change to the vacuum level. A line also depends on its structure: bonds 0.02 Å shorter moved one molecule's Hf 4f by 0.22 eV.", "substrate": {"about": "Its own lines are of a hole in a supercell of 128 atoms of the bulk crystal, at the slab's calculated lattice. The scales' crystals have lattices of their own, so even a pure metal's line can differ a little from the one that sets its scale.", "binding_energy_eV": {"Ni 2p3/2": {"r²SCAN": 852.87, "RPBE": 852.87, "PBEsol": 852.87}, "Al 2p3/2": {"r²SCAN": 72.42, "RPBE": 72.48, "PBEsol": 72.46}}, "clean_face's_work_function_eV": {"r²SCAN": 4.83, "RPBE": 4.62, "PBEsol": 4.81}, "work_function_with_the_species_in_r²SCAN_eV": 4.42}, "lines": [{"line": "C 1s", "atom": "C1", "which_is": "C in CH3, bonded to 3 H, and to Al and 2 Ni of the surface", "atoms_like_it_with_itself": 1, "bond_lengths_ang": {"H": [1.1, 1.1, 1.11], "surface Al": [2.16], "surface Ni": [2.24, 2.25]}, "height_over_the_clean_face's_outermost_heavy_atom_ang": 1.6, "binding_energy_eV": {"r²SCAN": 284.04, "RPBE": 284.11, "PBEsol": 284.18}, "shifts": [{"from": "free CH4's C bonded to 4 H", "eV": {"r²SCAN": -1.97, "RPBE": -2.12, "PBEsol": -1.85}, "initial-state_part_in_r²SCAN_eV": 2.07, "final-state_part_in_r²SCAN_eV": -4.04}], "in_r²SCAN": {"bader_charge_without_and_with_the_hole_e": [-0.71, -1.35], "species'_gain_of_bader_electrons_with_the_hole": 0.51, "correction_for_the_hole's_images_already_included_eV": -0.01}}, {"line": "Ni 2p3/2", "atom": "Ni2", "which_is": "surface Ni bonded to 6 Al and 4 Ni, and to C of the species", "atoms_like_it_with_itself": 2, "bond_lengths_ang": {"Al": [2.42, 2.45, 2.51, 2.51, 2.51, 2.54], "Ni": [2.71, 2.83, 2.85, 2.94], "species C": [2.25]}, "height_over_the_clean_face's_outermost_heavy_atom_ang": -0.1, "binding_energy_eV": {"r²SCAN": 852.56, "RPBE": 852.56, "PBEsol": 852.57}, "shifts": [{"from": "the substrate's own line", "eV": {"r²SCAN": -0.32, "RPBE": -0.31, "PBEsol": -0.3}, "initial-state_part_in_r²SCAN_eV": -0.24, "final-state_part_in_r²SCAN_eV": -0.08}], "in_r²SCAN": {"bader_charge_without_and_with_the_hole_e": [-1.29, -0.53], "correction_for_the_hole's_images_already_included_eV": 0.0}}, {"line": "Al 2p3/2", "atom": "Al3", "which_is": "surface Al bonded to 6 Ni and 4 Al, and to C of the species", "atoms_like_it_with_itself": 1, "bond_lengths_ang": {"Ni": [2.44, 2.44, 2.51, 2.51, 2.52, 2.52], "Al": [2.86, 2.88, 2.88, 2.95], "species C": [2.16]}, "height_over_the_clean_face's_outermost_heavy_atom_ang": 0.0, "binding_energy_eV": {"r²SCAN": 72.63, "RPBE": 72.68, "PBEsol": 72.67}, "shifts": [{"from": "the substrate's own line", "eV": {"r²SCAN": 0.21, "RPBE": 0.2, "PBEsol": 0.21}, "initial-state_part_in_r²SCAN_eV": 0.29, "final-state_part_in_r²SCAN_eV": -0.08}], "in_r²SCAN": {"bader_charge_without_and_with_the_hole_e": [1.78, 0.29], "correction_for_the_hole's_images_already_included_eV": 0.0}}], "agreement_of_the_functionals": {"shifts_whose_sign_they_agree_on": 3, "shifts_whose_sign_they_disagree_on": 0, "their_mean_span": "0.10 eV, or 12% of the shifts' mean size"}, "clean_face's_top_atoms'_binding_energies_in_r²SCAN_eV": ["Al bonded to 6 Ni and 4 Al, 0.0 Å deep: 72.25", "Ni bonded to 6 Al and 4 Ni, 0.2 Å deep: 852.50", "Al bonded to 8 Ni and 6 Al, 2.1 Å deep: 72.27", "Ni bonded to 8 Al and 6 Ni, 2.1 Å deep: 852.83"], "structure": {"about": "In Å, with z along the outward normal. The atoms with lines are numbered, and the rest of the species and the slab's nearest atoms follow.", "cell_ang": [[11.43, 0.0, 0.0], [-5.715, 8.082, 0.0], [0.0, 0.0, 19.0]], "atoms": ["C1 0.00 0.00 0.00", "Ni2 -1.36 -0.64 -1.67", "Al3 0.00 1.46 -1.59", "H 0.01 0.94 0.58", "H -0.88 -0.55 0.36", "H 0.89 -0.56 0.35", "Ni 1.35 -0.65 -1.66", "Al 0.00 -0.63 -3.67", "Ni -1.45 3.42 -1.77", "Ni 1.44 3.42 -1.77", "Al -2.84 -0.63 -3.63", "Al -2.86 -2.65 -1.57", "Al -0.01 -2.75 -1.63", "Ni -1.42 1.39 -3.67", "Ni 1.41 1.39 -3.67", "Al -2.88 1.39 -1.60", "Ni -1.43 -2.64 -3.68", "Al -0.01 3.43 -3.67", "Al 2.87 1.39 -1.60", "Ni -4.30 -0.63 -1.75", "Al -2.86 5.43 -1.57"]}, "run_times": ["the ground state of a slab in VASP, in PBEsol and then RPBE and then r²SCAN (68 atoms): 1,002 s on 16 vCPUs (AMD EPYC).", "a core hole of a slab in VASP, in PBEsol and then RPBE and then r²SCAN, 3 runs (68 atoms): 780 to 1,171 s each on 16 vCPUs (AMD EPYC)."]}